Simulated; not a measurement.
{"formula": "HgCd2S3", "space_group": "Cc", "property": "point defect", "of": {"defect": "Er on Hg's site"}, "method": {"name": "r²SCAN+rVV10 supercell at one k-point, searched from several starting structures in PBEsol, corrected for its size, and set against HSE06's band edges, with the 4f electrons of Er held in the core, as many as Er³⁺ has", "program": "VASP 6.6.1, with our DFT code for the band edges and the permittivity, and pydefect 0.10.1 for the correction", "known_error": "This sort of defect wasn't checked systematically, but donors' levels deeper than 0.1 eV were 0.4 eV from measured ones on average, and anion vacancies' 0.6 eV; any level at which the 4f shell of Er gains or loses an electron is missing, and so is any charge that needs one; formation energies were 0.5 eV off for Schottky and Frenkel pairs, nearly all in halides, and a like calculation of neutral oxygen vacancies was 0.8 eV off."}, "notes": ["Charges from +1 to −1 were calculated, in a supercell of 48 atoms whose images lie 11.0 Å apart. There, at one mean-value k-point, away from Γ, VASP relaxed eight defect structures with PBEsol, and then, with r²SCAN+rVV10, the best at each charge that the defect held. A relaxation stops, often at its first step in the second functional, once it is predicted to gain under 4 meV more in the first or 8 meV in the second, and that gain is counted. One that runs out of steps may have up to 50 meV left. The size correction (after Kumagai and Oba) uses a static permittivity of 11.8 to 12.6 by axis.", "Only the nearest neighbours are listed, so longer bonds may be left out.", "The remaining notes are on the crystal's structure and ground state.", "Without spin–orbit coupling, a narrow gap in r²SCAN+rVV10 of a compound of Sb, Te, Hg or Tl can be too wide as well as too narrow."], "caution": "Some of these results are doubtful; see the notes after them.", "structure": {"cell": {"a": 7.182, "b": 12.436, "c": 7.188, "beta": 109.53}, "sites": [["Hg", "4a", 0, 0.0841, 0], ["Cd", "4a", 0.0001, 0.25, 0.5002], ["Cd", "4a", 0.4985, 0.0829, 0.5002], ["S", "4a", 0.3729, 0.4159, 0.123], ["S", "4a", 0.3739, 0.2483, 0.6266], ["S", "4a", 0.3774, 0.0837, 0.1266]], "relaxed_in": "r²SCAN+rVV10", "starting_structure": "a calculated one from the Alexandria database"}, "values": {"host_band_gap_eV": 1.52, "stable_charges": [1, 0], "transition_levels": [{"charges": "+1/0", "above_valence_band_eV": 1.51, "below_conduction_band_eV": 0.01, "kind": "shallow donor"}], "formation_energy_with_fermi_level_at_valence_band_top_eV": {"+1": -0.14, "0": 1.37}, "formation_energy_with_fermi_level_in_mid_gap_eV": 0.62, "growth_for_these_energies": {"favours_the_defect": "most", "chemical_potentials_from_elements_at_0_K_eV": {"Er": -5.36, "Hg": 0.0}, "in_equilibrium_with": ["the phases into which the crystal would decompose, in its place", "elemental Hg", "solid CdS from the Materials Project", "solid Er₂CdS₄ from the Materials Project"]}}, "ground_state": {"method": "r²SCAN+rVV10", "program": "our DFT code", "energy_above_hull_meV_per_atom": 18, "magnetic_order": "none"}, "notes_on_the_results": {"notes": ["Aligned by the mean electrostatic potential, HSE06's valence-band top lies 0.35 eV below r²SCAN+rVV10's, and its conduction-band bottom 0.28 eV above r²SCAN+rVV10's, whose gap is 0.89 eV with the supercell's settings. These values leave out spin–orbit coupling, which hardly changes the ground state's gap. Unless it is said below, a deep level stays put while those edges move, so its depth changes by that edge's shift.", "The level (+1/0) is shallow: no deeper state of its electron was found by a search that began in PBEsol, and a hydrogen-like model with a calculated band mass of 0.12 free-electron masses binds it by roughly 0.012 eV.", "At a charge of +1, it has 4 S at 2.58 Å, where Hg had 4 S at 2.56 Å.", "These energies put the crystal 18 meV per atom above its competing phases of other formulas, which is within the functional's error, so it is taken as level with them, which narrows the chemical potentials' range or fixes them.", "The 4f electrons of Er are held in the core, so any band edge, level or trapping that they would bring is left out. At a charge of −1 the extra electrons spread widely from each of the search's usual starting structures that settled in PBEsol, whose conduction band lies too low. So three distorted starting structures were relaxed again at a k-point where that band lies 0.66 eV higher. The lowest structure that kept those electrons localised was relaxed in r²SCAN+rVV10 at the usual k-point, and kept them there too.", "With the Fermi level at the valence-band top, the formation energy is 3.91 eV at a charge of −1. By these runs that charge is never stable, and in a larger cell the defect may not keep it.", "With the Fermi level less than 0.14 eV above the valence-band top its energy is below zero, so it would form until it had pushed the Fermi level back."]}, "run_times": {"this_property": ["Our DFT code, r²SCAN single point, 2 runs (12 atoms): 10 s (32 k-points) and 32 s (135 k-points) on 4 vCPUs (AMD EPYC).", "Our DFT code, r²SCAN single point with band energies (12 atoms, 84 k-points, bands at 150 k-points): 22 s on 16 vCPUs (AMD EPYC).", "Our DFT code, r²SCAN single point with band energies, 2 runs (12 atoms): 18 s (4×4×4 k-mesh, bands at 4 k-points) and 33 s (84 k-points, bands at 5 k-points) on 4 vCPUs (AMD EPYC).", "Our DFT code, HSE06 single point (12 atoms, 63 k-points): 2.4 min on 16 vCPUs (AMD EPYC).", "Our DFT code, r²SCAN DFPT Γ-point phonons, permittivity and Born charges with their ground state (12 atoms, 84 k-points, 288-point k-mesh for the density and further k-points of its own for the field's response): 5.0 min on 16 vCPUs (AMD EPYC).", "pydefect, finite-size charge corrections, 8 runs: 2 to 3 s each on 4 vCPUs, summing to 20 s.", "Its runs, timed or not, include those on the perfect crystal, and any on an element, but not those behind its hull of competing phases."]}}